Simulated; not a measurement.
{"formula": "Tl2InPaS4", "space_group": "P2/m", "property": "band gap", "method": {"name": "HSE06, without phonons or spin–orbit coupling, but for the values that name the coupling", "program": "dft", "known_error": "In our three tests on gaps that end in an empty f level, HSE06 without spin–orbit coupling lay 0 to 1.1 eV above the measured optical gap."}, "notes": ["HSE06's band edges were sought on its k-mesh, at points where the ground state's bands lie at or near their edges, and where its own levels pointed to a narrower gap. So a place that symmetry doesn't fix is usually taken from those bands, and is only rough.", "The change that spin–orbit coupling makes to the gap is from HSE06 made self-consistent with it.", "Coordinates of k are in the reciprocal axes of the conventional cell.", "The remaining notes are on the crystal's structure and ground state.", "Few compounds of Pa have been made, so a missing competing phase is likelier than usual."], "caution": "Some of these results are doubtful; see the notes after them.", "values": {"band_gap_eV": 0.53, "gap_type": "indirect", "valence_top_at": "zone-boundary point k = (0.5, 0, −0.5)", "conduction_bottom_at": "near k = (0.48, 0.41, −0.48)", "least_direct_gap_eV": 0.95, "least_direct_gap_at": "zone-boundary point k = (0, 0.5, 0)", "band_gap_with_spin_orbit_eV": 0.37, "least_direct_gap_with_spin_orbit_eV": 0.69}, "structure": {"cell": {"a": 7.512, "b": 4.089, "c": 7.522, "beta": 107.66}, "sites": [["Tl", "1a", 0, 0, 0], ["Tl", "1e", 0.5, 0.5, 0], ["In", "1f", 0, 0.5, 0.5], ["Pa", "1g", 0.5, 0, 0.5], ["S", "2m", 0.28, 0, 0.7016], ["S", "2n", 0.2915, 0.5, 0.3]], "relaxed_in": "r²SCAN+rVV10", "starting_structure": "a calculated one from the Alexandria database"}, "ground_state": {"method": "r²SCAN+rVV10", "program": "dft", "energy_above_hull_meV_per_atom": 81, "band_gap_eV": 0.09, "band_gap_with_spin_orbit_eV": 0.0, "magnetic_order": "none", "kind_of_order_is_decided_in_this_method": false}, "notes_on_the_results": {"notes": ["In so narrow a gap the coupling may have inverted the bands, which this calculation doesn't check.", "The remaining notes are on the crystal's structure and ground state.", "A rougher run with a net moment of 1 μB held in the primitive cell lay 12.9 meV per atom lower, so a state with moments probably lies lower.", "Spin–orbit coupling takes the ground state's density of states at the Fermi level from 0.00 to 0.23 per eV per atom."]}, "run_times": {"this_property": ["HSE06 single point with band energies, 4 runs (8 atoms): from 46 s (45 k-points, bands at 7 k-points) to 2.6 min (80 k-points, bands at 5 k-points) on 16 vCPUs, summing to 7.3 min.", "HSE06 single point, 2 runs (8 atoms): 37 s (80 k-points) and 49 s (45 k-points) on 16 vCPUs.", "HSE06+SOC single point with band energies, 2 runs (8 atoms, 45 k-points): 4.3 min (bands at 7 k-points) and 6.0 min (bands at 4 k-points) on 16 vCPUs.", "Together these used 5.1 vCPU-hours."]}}